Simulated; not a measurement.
{"material": "A free film of monoclinic (P2₁/c) HfO2 with (-111) faces, 5 layers of cations thick, at its crystal's own lattice, with 6 × (H2O taken up) on each face of the cell", "series": ["A free film of monoclinic (P2₁/c) HfO2 with (-111) faces, 5 layers of cations thick, at its crystal's own lattice, with both faces ended alike. What changes is the ending.", "A free film of monoclinic (P2₁/c) HfO2 with (-111) faces, 5 layers of cations thick, at its crystal's own lattice, with n × (H2O taken up) on each face of the cell. What changes is the number n.", "A free film of a compound in the phase monoclinic (P2₁/c) with (-111) faces, 5 layers of cations thick, at its crystal's own lattice, with 6 × (H2O taken up) on each face of the cell. What changes is the compound.", "A free film of HfO2 with faces that come from the fluorite cube's {111}, 5 layers of cations thick, at its crystal's own lattice, with 6 × (H2O taken up) on each face of the cell. What changes is the phase and its face."], "method": "Plane-wave PAW DFT in VASP 6.6.1, with static nuclei and a 600 eV cutoff, on a neutral periodic film of Hf20O52H24 with 14 Å of vacuum and a dipole correction. It was cut from the crystal's r²SCAN+rVV10 structure (indexed on a cell of 5.087, 5.183 and 5.249 Å at 90.0°, 99.3° and 90.0°), with a face of 6.693 × 7.262 Å at 63.7°. Energies are on a 1×2 k-mesh that is shifted off Γ. Levels are on a 2×2 one with Γ, which can miss a band's edge, and so are HSE06's energies, as differences from r²SCAN+rVV10's. One-shot HSE06 is HSE06's energy and levels on r²SCAN+rVV10's orbitals, without self-consistency. There is no vibrational energy, substrate or electrode. The learned potential PET-MAD, with an electrostatic term of ours, relaxed 2121 arrangements of a face on 3 cuts of the crystal, with the inside held, and then 80 whole films. It also relaxed 8 starts made from the forms that like films take at another thickness or strain, in a smaller cell or in a like compound. This film comes from such a start. With steps from PET-MAD, r²SCAN+rVV10 relaxed 8 structures, and this is the lowest that keeps the phase. The others ended +0.06, +0.12, +0.18, +0.20, +0.21, +0.26 and +0.31 eV from it. No larger cell was searched, and no other phase unless this film or a like one fell into it. Every atom was free, with no symmetry. The other functionals' values are single points on that structure and on its crystal's. By our own marks, a film keeps its phase if at most a twentieth of its middle layers' bonds break, as few are new, and as vectors they lie within 0.42 Å of the crystal's on average. A bond that moves by over 1.2 Å counts as broken.", "known_errors": ["r²SCAN+rVV10's adsorption energies of water, with no vibrations, against 10 heats measured on oxides' powders: 39% off on average (our mark is 25%), and 10 are too large in size; the changes between them are 59% off (mark 50%), and 26 of 33 go the right way. This missed our marks.", "r²SCAN+rVV10's adsorption energies of water and ammonia, with no vibrations, against 6 from thermal desorption off single faces of TiO2 and MgO: 24% off on average (our mark is 25%), and 5 are too large in size; the changes between them are 40% off (mark 50%), and 6 of 6 go the right way. This met our marks.", "r²SCAN+rVV10's surface energies with water, against 7 measured on powders: 62% off on average (our mark is 25%), and 0 are too large in size; the changes between them are 92% off (mark 50%), and 13 of 17 go the right way. This missed our marks.", "The crystals' ionisation energies in HSE06, one-shot or self-consistent, against 9 from photoemission on oxides and GaN: 7% off on average (our mark is 10%), and 3 are too large in size; the changes between them are 71% off (mark 50%), and 24 of 27 go the right way. This missed our marks.", "A search with twice the effort, from another seed, found a lower form, by over 0.02 J/m², in 3 of 34 films with an ending or moved ions that keep their phase. The largest gain was 0.09 J/m², or 8% of their mean surface energy.", "The records give the forms so found, but a film with no such start may have missed as much.", "With hydrogen on the faces, the levels depend on which of several nearly tied arrangements is lowest. In 33 of our first 94 watered films with several forms, those within 0.1 eV of each other differed by over 0.5 eV in the vacuum's step, and by up to 1.9 eV, or 30% of an ionisation energy.", "In PBEsol, Quantum ESPRESSO's energies for each area differ from VASP's by 1.1% on average, in 82 of our bare films.", "On average over the 348 of our bare HfO2 films that had both, one-shot HSE06 differs from self-consistent HSE06 by 0.3% in the energy for each area, +0.05 eV (+0.6%) in the ionisation energy and +0.13 eV (+2.5%) in the gap.", "Another code, our DFT code, with its own PAW files, puts the polar, antipolar and tetragonal crystals' r²SCAN+rVV10 energies over the monoclinic's within 2.1 meV per cation of VASP's, and within 3.5%."], "doubts": ["Some of these results are doubtful; see the notes after them."], "thickness_at_the_crystal's_density_nm": 1.57, "r²SCAN+rVV10_phase": "Of the 50 bonds that its middle has as cut, it has broken 0, and it has made 0 new. As vectors they lie 0.02 Å from the crystal's. The coordination there is 6.8. So it keeps its phase.", "energies": {"about": "The film's energy over that of its crystal and the gases, for the area of its two faces, so it's their mean. The cell takes up 12 H2O, as free molecules at 0 K.", "surface_energy_J_per_m2": {"r²SCAN+rVV10": -0.966, "r²SCAN": -0.909, "PBEsol": -1.044, "LDA": -1.61, "one-shot HSE06": -0.682}, "the_compound's_usual_phase": "monoclinic (P2₁/c)", "the_film's_energy_over_that_phase's_crystal_and_the_gases_meV_per_cation": {"r²SCAN+rVV10": -262.5, "r²SCAN": -247.1, "PBEsol": -283.8, "LDA": -437.8, "one-shot HSE06": -185.5}, "coverage": "13.77 × (H2O taken up) per nm²", "energy_of_the_change_from_the_bare_film_eV": {"for": "each (H2O taken up)", "r²SCAN+rVV10": -1.119, "r²SCAN": -0.984, "PBEsol": -1.007, "LDA": -1.362, "one-shot HSE06": -0.821, "methods_agree_on_the_sign": "yes"}}, "r²SCAN+rVV10_stress": {"about": "The film's stress beyond its crystal's, as the mean of its two faces. It's positive where a face would shrink, and x is along the cell's first axis.", "surface_stress_N_per_m": {"xx": 1.6, "yy": 1.07, "xy": 0.23}}, "levels_eV": {"the_top's_vacuum_over_the_bottom's": {"r²SCAN+rVV10": 0.0, "r²SCAN": 0.0, "PBEsol": 0.0, "LDA": 0.0}, "about_the_edges": "Against the vacuum beside each face. The film's own edges are its last filled and first empty levels, wherever in the film they lie. The crystal's edges are those of the bulk, placed by the mean potential at the middle layers' cations, so they leave out surface states and confinement.", "the_film's_own_edges": {"r²SCAN+rVV10": {"top": {"ionisation_energy": 5.54, "electron_affinity": 0.91}, "bottom": {"ionisation_energy": 5.54, "electron_affinity": 0.91}, "gap": 4.64}, "one-shot HSE06": {"top": {"ionisation_energy": 6.28, "electron_affinity": 0.63}, "bottom": {"ionisation_energy": 6.28, "electron_affinity": 0.63}, "gap": 5.65}}, "the_crystal's_edges": {"r²SCAN+rVV10": {"top": {"ionisation_energy": 5.56, "electron_affinity": 1.0}, "bottom": {"ionisation_energy": 5.55, "electron_affinity": 1.0}, "gap": 4.56}, "one-shot HSE06": {"top": {"ionisation_energy": 6.29, "electron_affinity": 0.54}, "bottom": {"ionisation_energy": 6.29, "electron_affinity": 0.54}, "gap": 5.75}}, "change_in_the_crystal's_ionisation_energy_from_the_bare_film_as_the_faces'_mean": {"r²SCAN+rVV10": -1.73, "one-shot HSE06": -1.73, "methods_agree_on_the_sign": "yes"}}, "r²SCAN+rVV10_structure": {"about": "Coordinations are Hoppe's effective ones, with their weighted bond lengths. An anion's charge is Bader's, with its hydrogens'. A face's anions are those down to 1.2 Å under its outer layer of cations.", "space_group_within_0.05_A": "P-1", "its_cut_leaves_two_like_faces": true, "the_crystal": {"coordination": 6.8, "bond_A": 2.125, "bader_charge_e": 2.65, "anions": ["4 O on 3 cations at 2.08 Å, -1.30 e", "4 O on 4 cations at 2.19 Å, -1.35 e"]}, "layers_of_cations_from_the_top": {"coordination": [6.8, 6.7, 6.8, 6.7, 6.8], "bond_A": [2.135, 2.123, 2.125, 2.123, 2.135], "bader_charge_e": [2.66, 2.65, 2.66, 2.65, 2.66]}, "spacings_between_them_A": [3.134, 3.141, 3.141, 3.134], "their_changes_from_the_crystal's_percent": [0.0, 0.2, 0.2, 0.0], "each_face's_anions_and_any_foreign_ones_inside": {"top": ["4 O on 3 cations at 2.11 Å, -1.31 e", "2 O on 4 cations at 2.17 Å, -1.35 e", "1 OH on 1 cation at 2.20 Å, -0.70 e", "1 OH on 2 cations at 2.20 Å, -0.69 e", "3 OH2 on 0 cations, -0.01 e", "2 OH2 on 1 cation at 2.26 Å, +0.01 e"], "bottom": ["4 O on 3 cations at 2.11 Å, -1.31 e", "2 O on 4 cations at 2.17 Å, -1.35 e", "1 OH on 1 cation at 2.20 Å, -0.70 e", "1 OH on 2 cations at 2.20 Å, -0.69 e", "3 OH2 on 0 cations, -0.01 e", "2 OH2 on 1 cation at 2.26 Å, +0.01 e"]}, "cell_A": [[6.693, 0.0, 0.0], [3.221, 6.509, 0.0], [0.0, 0.0, 36.7]], "fractional_positions": {"H": "0.1488 0.2287 0.8098; 0.9549 0.0449 0.7822; 0.9849 0.3305 0.7775; 0.9495 0.8547 0.7619; 0.6066 0.1208 0.7563; 0.3504 0.1679 0.7521; 0.8837 0.5801 0.7446; 0.5251 0.7223 0.7417; 0.2055 0.5327 0.7414; 0.7870 0.4223 0.7339; 0.2757 0.7658 0.7319; 0.8692 0.1115 0.7246; 0.8582 0.7644 0.2753; 0.4517 0.1098 0.2681; 0.9405 0.4535 0.2661; 0.5218 0.3431 0.2586; 0.2023 0.1533 0.2582; 0.8438 0.2957 0.2554; 0.3771 0.7079 0.2478; 0.1209 0.7551 0.2437; 0.7781 0.0212 0.2381; 0.7427 0.5454 0.2224; 0.7729 0.8309 0.2177; 0.5787 0.6473 0.1902", "O": "0.1109 0.2010 0.7858; 0.8554 0.9881 0.7740; 0.7821 0.5221 0.7528; 0.4673 0.1986 0.7421; 0.0855 0.6631 0.7342; 0.3927 0.8121 0.7273; 0.8004 0.2208 0.7068; 0.1591 0.3348 0.6906; 0.7050 0.8672 0.6871; 0.4050 0.5116 0.6777; 0.1228 0.8893 0.6691; 0.8008 0.5298 0.6531; 0.3607 0.0571 0.6458; 0.7157 0.1830 0.6379; 0.0975 0.5934 0.6198; 0.4575 0.7108 0.6096; 0.0163 0.2347 0.6028; 0.6980 0.8823 0.5906; 0.4201 0.2587 0.5795; 0.1037 0.9049 0.5678; 0.6616 0.4312 0.5622; 0.0205 0.5523 0.5519; 0.4048 0.9531 0.5334; 0.7601 0.0789 0.5236; 0.3193 0.6033 0.5179; 0.0019 0.2506 0.5063; 0.7253 0.6255 0.4937; 0.4079 0.2727 0.4820; 0.9671 0.7971 0.4763; 0.3224 0.9229 0.4666; 0.7067 0.3236 0.4480; 0.0656 0.4447 0.4377; 0.6235 0.9710 0.4321; 0.3071 0.6173 0.4205; 0.0292 0.9936 0.4093; 0.7110 0.6412 0.3971; 0.2698 0.1651 0.3903; 0.6297 0.2826 0.3801; 0.0116 0.6928 0.3620; 0.3667 0.8187 0.3541; 0.9265 0.3461 0.3468; 0.6046 0.9866 0.3309; 0.3223 0.3642 0.3222; 0.0223 0.0086 0.3129; 0.5683 0.5410 0.3093; 0.9269 0.6551 0.2931; 0.3348 0.0634 0.2726; 0.6419 0.2127 0.2658; 0.2602 0.6772 0.2579; 0.9454 0.3537 0.2471; 0.8723 0.8878 0.2260; 0.6168 0.6750 0.2142", "Hf": "0.5102 0.1990 0.6809; 0.0369 0.6472 0.6752; 0.4800 0.7517 0.6676; 0.0065 0.1971 0.6601; 0.8200 0.5720 0.5951; 0.3447 0.0179 0.5872; 0.7740 0.1232 0.5834; 0.2996 0.5701 0.5765; 0.1212 0.9387 0.5095; 0.6467 0.3870 0.5024; 0.0805 0.4890 0.4975; 0.6060 0.9373 0.4904; 0.4277 0.3058 0.4235; 0.9532 0.7527 0.4165; 0.3825 0.8580 0.4127; 0.9072 0.3040 0.4048; 0.7209 0.6788 0.3398; 0.2474 0.1242 0.3324; 0.6904 0.2286 0.3247; 0.2172 0.6768 0.3190"}}, "notes_on_the_results": {"doubts": ["Some of its molecules are on no cation, and can turn at little cost, so its levels and the vacuum's step are those of just one of many nearly tied arrangements."]}, "run_times": ["a crystal's r²SCAN+rVV10 relaxation in VASP, with steps from PET-MAD (12 atoms): 473 s on 16 vCPUs (AMD EPYC).", "a search of the faces with the learned potential PET-MAD, 7 runs (60 to 96 atoms): 224 to 2,210 s each on 16 vCPUs (AMD EPYC, Intel Xeon).", "a film's r²SCAN+rVV10 relaxation in VASP, with steps from PET-MAD (60 atoms): 847 s on 16 vCPUs (AMD EPYC).", "a film's r²SCAN+rVV10 relaxation in VASP, with steps from PET-MAD, 8 runs (96 atoms): 593 to 1,091 s each on 32 vCPUs (AMD EPYC, Intel Xeon).", "relaxations with the learned potential PET-MAD, 4 runs (60 to 96 atoms): 51 to 98 s each on 8 vCPUs (AMD EPYC, Intel Xeon).", "a film's single points in VASP, in r²SCAN+rVV10, r²SCAN, PBEsol and the LDA, with Bader's charges by critic2 (96 atoms): 1,185 s on 32 vCPUs (AMD EPYC).", "a film's one-shot HSE06 single point in VASP, after one in r²SCAN+rVV10 (96 atoms): 1,547 s on 32 vCPUs (AMD EPYC).", "a crystal's single points in VASP, in r²SCAN+rVV10, r²SCAN, PBEsol and the LDA, with Bader's charges by critic2 (12 atoms): 213 s on 8 vCPUs (AMD EPYC).", "a crystal's one-shot HSE06 single point in VASP, after one in r²SCAN+rVV10, 2 runs (12 atoms): 135 to 283 s each on 8 vCPUs (AMD EPYC).", "a crystal's single points in VASP, in r²SCAN+rVV10, r²SCAN, PBEsol and the LDA, with Bader's charges by critic2 (12 atoms): 176 s on 16 vCPUs (AMD EPYC).", "a film's single points in VASP, in r²SCAN+rVV10, r²SCAN, PBEsol and the LDA, with Bader's charges by critic2 (60 atoms): 738 s on 16 vCPUs (AMD EPYC).", "a film's one-shot HSE06 single point in VASP, after one in r²SCAN+rVV10 (60 atoms): 966 s on 16 vCPUs (AMD EPYC).", "a molecule's r²SCAN+rVV10 relaxation in VASP, and its single points in the other functionals (3 atoms): 457 s on 16 vCPUs (AMD EPYC)."]}